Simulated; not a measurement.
{"formula": "GdGa6", "space_group": "P4/nbm", "property": "altermagnetism and spin splitting", "method": {"name": "r²SCAN", "program": "dft", "known_error": "Its classing of a given order agreed with a second analysis for all 137 antiferromagnets in our tests, so it is as sure as the calculated order and structure."}, "notes": ["In the calculated order, spins are opposed in all of the Gd–Gd pairs at 4.21 Å and in none at 5.95 Å. The real crystal's pattern can be another.", "The remaining notes are on the crystal's structure and ground state.", "r²SCAN can choose the wrong magnetic order in a metal."], "values": {"is_altermagnet": false, "largest_spin_moment_within_a_sphere_μB": 7.12}, "structure": {"origin_choice": 2, "cell": {"a": 5.948, "c": 7.541}, "sites": [["Gd", "2c", 0.75, 0.25, 0], ["Ga", "4g", 0.25, 0.25, 0.1612], ["Ga", "8m", 0.0591, 0.9409, 0.3488]], "relaxed_in": "r²SCAN", "starting_structure": "a calculated one from the Materials Project"}, "ground_state": {"method": "r²SCAN", "program": "dft", "energy_above_hull_meV_per_atom": 0, "magnetic_order": "antiferromagnetic"}, "notes_on_the_results": {"notes": ["It isn't an altermagnet, since an inversion takes one spin's atoms to the other's, which makes the two spins' bands the same at every k-point. None of the orders that were searched is one."]}}